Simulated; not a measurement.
{"formula": "MgRuGa", "space_group": "Amm2", "property": "relaxed structure and formation energy", "method": {"name": "r²SCAN", "program": "dft", "known_error": "On alloys and other crystals with few anions or none in our tests, it missed measured formation enthalpies by 0.05 eV per atom and volumes by 1.5% on average. Its competing phases and elements may have used any of our builds. Put on one zero, their energies agreed within 0.13 meV per atom in nine of ten, but about one magnetic run in fifty ended in another state."}, "notes": ["A learned potential took the relaxation's first steps, and DFT finished it. No distortion of lower symmetry was looked for, except any that an order of spins or orbitals brings, so the crystal may be unstable against one.", "The hull is built from a list of measured and predicted phases of these elements, in the same method. Most of those were relaxed by a learned potential and then loosely by DFT, which in a few left the potential's cell as it was.", "In our tests the cohesive energies of 22 transition metals missed by 0.4 eV per atom on average, and a compound carries its elements' errors in proportion.", "The states at the Fermi level are averaged over about 0.1 eV.", "A label such as Mg1 counts that element's sites, in the structure's order.", "The formation energy is relative to hcp Mg, hcp Ru and α-Ga."], "values": {"formation_energy_eV_per_atom": -0.242, "energy_above_hull_meV_per_atom": 52, "cohesive_energy_eV_per_atom": 3.86, "band_gap_eV": 0.0, "states_at_fermi_level_per_eV_per_atom": 0.4, "unenhanced_sommerfeld_coefficient_mJ_per_K2_per_mol_of_atoms": 0.95, "density_g_per_cm3": 7.19, "volume_Å3_per_atom": 15.01, "magnetic_order": "none", "dimensions_of_bonding": 3, "is_polar": true, "nearest_neighbours_Å": {"Ru–Ga": 2.51, "Mg–Ga": 2.69, "Mg–Ru": 2.71}, "neighbours": {"Mg1": "6 Ga (4 at 2.69 and 2 at 2.86 Å), 4 Ru (2 at 2.83 and 2 at 3.05 Å) and 4 Mg (2 at 2.97 and 2 at 3.15 Å)", "Mg2": "6 Ru (4 at 2.71 and 2 at 2.76 Å), 4 Ga (2 at 2.75 and 2 at 3.18 Å) and 4 Mg (2 at 2.97 and 2 at 3.15 Å)", "Ru1": "6 Ga (2 at 2.55 and 4 at 2.74 Å), 4 Mg (2 at 2.76 and 2 at 2.83 Å) and 2 Ru at 3.15 Å", "Ru2": "4 Ga (2 at 2.51 and 2 at 2.60 Å), 6 Mg (4 at 2.71 and 2 at 3.05 Å) and 2 Ru at 3.15 Å", "Ga1": "4 Ru (2 at 2.51 and 2 at 2.55 Å), 6 Mg (4 at 2.69 and 2 at 3.18 Å) and 2 Ga at 3.15 Å", "Ga2": "6 Ru (2 at 2.60 and 4 at 2.74 Å), 4 Mg (2 at 2.75 and 2 at 2.86 Å) and 2 Ga at 3.15 Å"}, "lowest_mixture_of_other_formulas": [{"formula": "MgRuGa2", "space_group": "P2_1/c", "share_of_atoms": 0.444, "formation_energy_eV_per_atom": -0.373, "structure_is_by_analogy": true}, {"formula": "Mg3Ru2", "space_group": "P4_132", "share_of_atoms": 0.278, "formation_energy_eV_per_atom": -0.138, "structure_is_from": "the Materials Project"}, {"formula": "MgRu2Ga2", "space_group": "P4/mbm", "share_of_atoms": 0.278, "formation_energy_eV_per_atom": -0.324, "structure_is_from": "OQMD"}], "energy_above_that_mixture_meV_per_atom": 52}, "structure": {"cell": {"a": 3.153, "b": 4.338, "c": 13.173}, "sites": [["Mg", "2a", 0, 0, 0], ["Mg", "2b", 0.5, 0, 0.1907], ["Ru", "2a", 0, 0, 0.3622], ["Ru", "2a", 0, 0, 0.6623], ["Ga", "2b", 0.5, 0, 0.514], ["Ga", "2b", 0.5, 0, 0.8192]], "relaxed_in": "r²SCAN", "before_relaxation": {"source": "a calculated one from the Alexandria database", "space_group": "Amm2", "cell": {"a": 3.178, "b": 4.378, "c": 13.313}, "sites": [["Mg", "2a", 0, 0, 0], ["Mg", "2b", 0.5, 0, 0.1899], ["Ru", "2a", 0, 0, 0.3617], ["Ru", "2a", 0, 0, 0.6611], ["Ga", "2b", 0.5, 0, 0.5131], ["Ga", "2b", 0.5, 0, 0.8186]]}}, "notes_on_the_results": {"notes": ["Another structure of this formula, one from OQMD in space group Cmcm, lies 22 meV per atom below the crystal. That structure has a formation energy of −0.265 eV per atom and 15.7 Å³ per atom, and is listed with 6 atoms in its primitive cell. On its own mesh of k-points, that structure's gap is zero in r²SCAN.", "No lower state came from starting with parallel or opposed spins."]}, "run_times": {"relaxation_and_ground_state": ["The learned potential PET-MAD, first guess at the structure, which DFT may not use (6 atoms): 17 s on 4 vCPUs (Intel Xeon).", "r²SCAN single point, 12 runs: from 8 s (6 atoms, 336 k-points, spin-polarised, light settings) to 37 s (12 atoms, 192 k-points, spin-polarised, light settings) on 4 vCPUs, summing to 4.7 min.", "r²SCAN relaxation (6 atoms, 384 k-points, 5 steps): 27 s on 4 vCPUs (Intel Xeon).", "r²SCAN single point with band energies (6 atoms, 486 k-points, bands at 375 k-points): 10 s on 16 vCPUs (Intel Xeon).", "Together these used 24 vCPU-minutes."]}}